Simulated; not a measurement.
{"formula": "Zr2NiAs", "space_group": "Amm2", "property": "electric field gradients and quadrupole couplings", "method": {"name": "r²SCAN", "program": "our DFT code", "known_error": "In our tests on 74 crystals, 83 quadrupole couplings of various elements lay typically 10% from the measured ones, and within 25% four times in five, though small ones can be far off."}, "notes": ["The gradients are for atoms at rest. Vzz is the tensor's principal value of largest size. A coupling is the size of eQVzz/h, for the isotope's tabulated quadrupole moment Q (Stone, IAEA, INDC(NDS)-0833, 2021). A site's number counts its element's sites in the structure's order.", "The gradient at Ni is less sure than the known error says. In our repeats of gradients over 0.3 × 10²¹ V/m² that passed our other checks, our DFT code's and VASP's sizes differed by over a quarter at 17 of 48 sites of Ni and 12 of 44 of Ir, against 4% of all others."], "caution": "Some of these results are doubtful; see the notes after them.", "values": {"sites": {"Zr1": {"Vzz_1e21_V_per_m2": -6.19, "asymmetry": 0.16, "isotope": "91Zr", "quadrupole_coupling_size_MHz": 26.4, "highest_NQR_line_MHz": 7.86}, "Zr2": {"Vzz_1e21_V_per_m2": 6.3, "asymmetry": 0.65, "isotope": "91Zr", "quadrupole_coupling_size_MHz": 26.8, "highest_NQR_line_MHz": 7.52}, "Ni": {"Vzz_1e21_V_per_m2": -2.06, "asymmetry": 0.72, "isotope": "61Ni", "quadrupole_coupling_size_MHz": 8.06, "highest_NQR_line_MHz": 4.37}, "As": {"Vzz_1e21_V_per_m2": -3.22, "asymmetry": 0.85, "Vzz_axis": "along b", "isotope": "75As", "quadrupole_coupling_size_MHz": 24.2, "highest_NQR_line_MHz": 13.5}}}, "structure": {"cell": {"a": 3.758, "b": 3.714, "c": 10.1}, "sites": [["Zr", "2a", 0, 0, 0], ["Zr", "2b", 0.5, 0, 0.2961], ["Ni", "2a", 0, 0, 0.7263], ["As", "2b", 0.5, 0, 0.5766]], "relaxed_in": "r²SCAN", "starting_structure": "a calculated one from the Alexandria database"}, "ground_state": {"method": "r²SCAN", "program": "our DFT code", "energy_above_hull_meV_per_atom": 28, "magnetic_order": "none"}, "notes_on_the_results": {"notes": ["By Löwdin's projections, As's p orbital along the axis of Vzz holds 1.32 electrons, and the two across it 1.31 each on average. These counts move charge from anions to cations, so they compare only between sites with like neighbours, and to about 0.03 electron. In our tests an imbalance of under 0.2 electron followed the gradient poorly.", "At Zr1, Zr2 and Ni, a coarser mesh of k-points may change the gradient by up to a quarter, or by 0.04 × 10²¹ V/m² where it is small.", "Where the asymmetry is near 1, Vzz's sign and axis say little.", "The remaining notes are on the crystal's structure and ground state.", "The crystal lies 28 meV per atom above another structure of this formula, one built by analogy with a form of Zr₂NiP, in space group P2_1/m."]}, "run_times": {"this_property": ["Our DFT code, r²SCAN single point with electric field gradients, 2 runs (4 atoms): 15 s (5,760 k-points) and 51 s (14,520 k-points) on 16 vCPUs.", "Our DFT code, r²SCAN single point (4 atoms, 3,240 k-points): 1.9 min on 4 vCPUs (Intel Xeon).", "Together these used 25 vCPU-minutes."]}}